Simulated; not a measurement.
{"formula": "CoIn3", "space_group": "Pnma", "property": "magnetic ground state among collinear orders", "method": {"name": "r²SCAN", "program": "dft", "known_error": "On metals of V to Ni other than oxides and halides in our tests, it told rightly whether a magnet has a net moment or is an antiferromagnet in 82 of 96, made strong magnets' net moments 14% too large on average, and gave moments to 13 of 22 that have no magnetic order. Its competing phases and elements may have used any of our builds. Put on one zero, their energies agreed within 0.13 meV per atom in nine of ten, but about one magnetic run in fifty ended in another state."}, "notes": ["The moments are spins alone, and a site's is that within a sphere whose radius is about 0.4 of its atom's shortest bond.", "r²SCAN puts the magnetic metals Cr, Fe and Co too low in energy beside many of their compounds, so one that has been made can seem unstable, most of all where that element is among its competing phases.", "Plain r²SCAN's moments in the antiferromagnetic metals that we tested were about right where the measured ones are large, but 1 to 2 μB too high where those are about 2 μB or less. Plain r²SCAN also gives moments, small or large, to many metals that have no magnetic order."], "caution": "Some of these results are doubtful; see the notes after them.", "values": {"magnetic_order": "antiferromagnetic", "kind_of_order_is_decided_in_this_method": true, "net_moment_μB_per_formula_unit": 0.0, "site_moments_μB": {"Co": [0.99, -0.99]}, "list_of_orders": [{"order": "the ground state's order (spins opposed in all of the Co–Co pairs at 4.16 Å and all at 4.53 Å)", "energy_meV_per_magnetic_atom": -23}, {"order": "spins opposed in all of the Co–Co pairs at 4.16 Å and half at 4.53 Å (0.6 μB on Co)", "energy_meV_per_magnetic_atom": -4.3}, {"order": "spins opposed in none of the Co–Co pairs at 4.16 Å and half at 4.53 Å (0.5 μB on Co)", "energy_meV_per_magnetic_atom": -4.1}, {"order": "spins opposed in none of the Co–Co pairs at 4.16 Å and all at 4.53 Å (0.5 μB on Co)", "energy_meV_per_magnetic_atom": -2.3}, {"order": "parallel spins (0.3 μB on Co)", "energy_meV_per_magnetic_atom": 0}]}, "structure": {"cell": {"a": 7.222, "b": 8.128, "c": 5.392}, "sites": [["Co", "4c", 0.1372, 0.25, 0.0623], ["In", "4c", 0.4917, 0.25, 0.9062], ["In", "8d", 0.17, 0.5539, 0.8634]], "relaxed_in": "r²SCAN", "starting_structure": "a calculated one from the Alexandria database"}, "ground_state": {"method": "r²SCAN", "program": "dft", "energy_above_hull_meV_per_atom": 65}, "notes_on_the_results": {"notes": ["By their coarse meshes of k-points, the list's energies can be several meV off.", "The crystal lies 65 meV per atom above another structure of this formula, a measured one (COD 1536086) in space group P4_2/mnm.", "Spins are opposed in all of the Co–Co pairs at 4.14 Å and in all at 4.57 Å. The spins form alternating (011) layers, 1.7 to 2.8 Å apart.", "This is the lowest state found from 15 collinear starts. The list's distances and energies, per Co, are from rougher runs with fewer k-points, on the structure relaxed from parallel spins. With the two compared states relaxed and with the full k-points, this state lies 27 meV per Co below parallel spins. The list leaves out further states, from −1.6 up."]}}